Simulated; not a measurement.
{"formula": "PtO2", "space_group": "P6_3mc", "property": "point defect", "of": {"defect": "interstitial H"}, "method": {"name": "HSE06 supercell at one k-point, with the atoms held where r²SCAN+rVV10 left them after a search in PBEsol, and corrected for its size", "program": "VASP 6.6.1, with our DFT code for the band gap and the permittivities, and pydefect 0.10.1 for the correction"}, "notes": ["Charges from +1 to −1 were calculated, in a supercell of 72 atoms whose images lie 10.3 Å apart. There, at one mean-value k-point, away from Γ, VASP relaxed 14 defect structures with PBEsol, and then, with r²SCAN+rVV10, the best at each charge that the defect held. A relaxation stops, often at its first step in the second functional, once it is predicted to gain under 4 meV more in the first or 8 meV in the second, and that gain is counted. One that runs out of steps may have up to 50 meV left. The size correction (after Kumagai and Oba) uses a static permittivity of 3.7 to 12.9 by axis.", "Only its likeliest places were calculated, so a lower one may have been missed. Only the nearest neighbours are listed, so longer bonds may be left out.", "The remaining notes are on the crystal's structure and ground state.", "In our tests on compounds of Rh, Ir, Pd, Pt or Au with oxygen or a halogen, the gap in r²SCAN+rVV10 was typically 30 to 50% narrower than HSE06's, which may itself be too wide."], "caution": "Some of these results are doubtful; see the notes after them.", "structure": {"cell": {"a": 3.118, "c": 8.246}, "sites": [["Pt", "2b", "1/3", "2/3", 0], ["O", "2a", 0, 0, 0.1133], ["O", "2b", "1/3", "2/3", 0.387]], "relaxed_in": "r²SCAN+rVV10", "starting_structure": "a calculated one from the Materials Project"}, "values": {"host_band_gap_eV": 3.04, "stable_charges": [1, 0, -1], "transition_levels": [{"charges": "+1/0", "above_valence_band_eV": 1.93, "below_conduction_band_eV": 1.11}, {"charges": "0/-1", "above_valence_band_eV": 2.94, "below_conduction_band_eV": 0.1}]}, "ground_state": {"method": "r²SCAN+rVV10", "program": "our DFT code", "energy_above_hull_meV_per_atom": 73, "magnetic_order": "none"}, "notes_on_the_results": {"notes": ["VASP then ran HSE06 on four of the defect's structures and on the perfect cell, with the atoms held. Those are the states that were stable in r²SCAN or might become so, and the hybrid hasn't tested any other charge. The valence-band top is the perfect cell's highest level, moved by r²SCAN's step from its k-point to the true top, and the gap of 3.0 eV is HSE06's by our DFT code. These values leave out spin–orbit coupling, which widens the ground state's gap by 0.02 eV.", "As the Fermi level rises through the gap, the defect's charge goes from +1 to 0, then −1. (+1/0) lies 1.93 eV above the valence-band top and 1.11 eV below the conduction-band bottom. (0/−1) lies 2.94 eV above the valence-band top and 0.10 eV below the conduction-band bottom.", "Counting from the valence-band top, the study from r²SCAN+rVV10's energies, in the same gap, has (+1/0) at 2.09 eV; (0/−1) unsettled at 2.66 eV. That study's energy at a charge of 0 isn't plain r²SCAN's, whose self-interaction tends to spread a carrier. The trapped electron's energy is taken from its orbital, as calculated in the same structure without that carrier.", "At a charge of +1, it has 1 O at 0.99 Å. At a charge of 0, with one unpaired electron and 64% of the atoms' spin on one Pt, it has 1 O at 1.02 Å. At a charge of −1, it has 1 O at 1.08 Å.", "At a charge of 0, HSE06 leaves a force of 0.8 eV/Å, net of any in the perfect cell, on an atom, so that state might gain up to some tenths of an eV by relaxing. With self-interaction taken out, the study in r²SCAN traps an electron 0.96 eV from the conduction-band bottom, at a charge of 0. Methods can differ by half an eV or more on such a carrier, even on one structure.", "The level (0/−1) lies so near the conduction-band bottom that the charge −1 may not be stable. In such a compound of Pt, HSE06's gap may be too wide as well as too narrow, and the levels' depths err with it.", "The remaining notes are on the crystal's structure and ground state.", "The crystal lies 73 meV per atom above another structure of this formula, a measured one (COD 1530633) in space group Pnnm."], "on_the_method": {"known_error": "This sort of defect wasn't checked systematically, but donors' levels deeper than 0.1 eV were 0.3 eV from measured ones on average, and anion vacancies' 0.5 eV."}}, "run_times": {"this_property": ["Our DFT code, r²SCAN single point, 2 runs (6 atoms): 5 s (192 k-points) and 7 s (720 k-points) on 4 vCPUs (AMD EPYC).", "Our DFT code, r²SCAN single point with band energies, 3 runs (6 atoms, 192 k-points): from 6 s (bands at 30 k-points) to 8 s (bands at 89 k-points) on 4 vCPUs (AMD EPYC), summing to 20 s.", "Our DFT code, HSE06 single point with band energies (6 atoms, 192 k-points, bands at 5 k-points): 35 s on 16 vCPUs (Intel Xeon).", "Our DFT code, r²SCAN single point with band energies (6 atoms, 324 k-points, bands at 4 k-points): 9 s on 4 vCPUs (Intel Xeon).", "Our DFT code, r²SCAN DFPT Γ-point phonons, permittivity and Born charges with their ground state (6 atoms, 324 k-points, further k-points of its own for the field's response): 71 s on 4 vCPUs (Intel Xeon).", "pydefect, finite-size charge corrections, 23 runs: 2 to 3 s each on 4 vCPUs, summing to 54 s.", "Its runs, timed or not, include those on the perfect crystal, and the semilocal search for the defect's structures."]}}